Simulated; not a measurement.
{"pair": "Cl–Y", "atomic_numbers": [17, 39], "series": ["Short-range repulsion between Cl and another atom", "Short-range repulsion between Y and another atom"], "about": "The energy of two neutral atoms as they're pushed together, over that of the separate atoms in the same method. It sets how an ion scatters and slows in plasma etching, sputtering and implantation. Each value is that of the lowest electronic state found with the nuclei at rest. A real collision can be too fast to stay in that state, and can eject electrons, and in a solid the neighbours change the last few eV.", "method": "All-electron calculations in PySCF, spin-unrestricted, with scalar relativity (spin-free X2C), Gaussian nuclei, density fitting and no spin–orbit coupling. The basis is Dyall's uncontracted all-electron triple-zeta one, to which we added even-tempered diffuse functions, and d and f functions in its gaps. It has no counterpoise correction. Of the functionals, r²SCAN is the main one, and only ωB97M-V has a term for dispersion.", "search": "At each distance r²SCAN searched the spins and the numbers of filled σ, π, δ and φ orbitals, in the like double-zeta basis, with real orbitals and the symmetry C2v. It moved one electron at a time, tried the neighbouring distances' configurations and orbitals, and tried opposite spins on the two atoms. The other methods ranked up to twelve of its configurations within 2 eV of its lowest, in that basis. Its own lowest few and each of theirs were then run in the triple-zeta basis, where each method gives its lowest. They all start from r²SCAN's orbitals, so they can miss a state that it puts higher or lacks, as where Hartree–Fock would part the two spins further, or slide into another of the same symmetry. No solution's stability was tested, so one may be a saddle point, and too high. For each free atom, up to eight within 2 eV were run in every method. A d-block atom was also run from every high-spin filling of its s and d orbitals, and of their hybrids. Under about 100 eV, Hartree–Fock then made a like search of its own for the pair, and gives the lower of its two results. MP2 and CCSD(T) weren't run on that search's states.", "correlated_methods": "CCSD(T) is unrestricted MP2 in the triple-zeta basis, plus the difference between CCSD(T) and MP2 in the double-zeta one, without its highest empty orbitals. For the pair it's the lowest over the configurations that are lowest in r²SCAN, ωB97M-V or MP2. A run with an amplitude over 0.6 has broken down, and isn't counted, for the pair or for an atom. CCSD(T) also needs the same Hartree–Fock determinant in both bases. So under 100 eV it isn't given where a jump in the difference between their MP2 correlation energies suggests otherwise, as at about 0.2% of points. MP2 and CCSD(T) correlate the outer 18 of the 56 electrons, and are given only at distances where a gap still lies between those and the rest. In MP2 tests of four heavy pairs that freeze shallow shells, that raised the repulsion by up to 4% at 20 to 110 eV, and by up to 16% at a few eV.", "formulas": "ZBL, Kr–C and Molière aren't calculations of this pair. They're the general screened Coulomb formulas that simulators of sputtering and implantation use, with the last two on Firsov's screening length, as in SDTrimSP's manual (Mutzke et al., report IPP 2019-02).", "numerical_checks": "A sample of 89 pairs was searched again, about twice as widely. Atoms with open d shells are the hardest to search, and there is one such atom in 39 of those pairs, and two in 14. Of the sample's 1845 distances, the second search was over 0.05 eV lower at 5 (at worst by 0.08 eV, for Mg–La at 2.2 Å, or 4% of its energy of 2.11 eV), and the first at 4 (at worst by 0.12 eV, for Br–Zr at 2 Å, or 7.1% of its energy of -1.67 eV). At 24 test geometries of 12 pairs, a much finer grid, exact integrals on the same density, and dropping fewer nearly dependent functions each moved r²SCAN's repulsion by at most 0.004 eV, and at most 0.7%.", "lab_check": "This sort of pair hasn't been checked against measurements, which we have only for pairs of noble gases. Pairs of noble gases missed our check against 26 curves of 14 pairs, which were fitted to the scattering of fast beams between 1954 and 1974, and mostly come from one review (Leonas, Sov. Phys. Usp. 15, 266 (1973)). At the middles of those curves, from 0.4 to 78 eV, r²SCAN's closest approach is off by a mean 5.4% (the mark was 5%, the signed mean is +3.7% and the worst 13%), CCSD(T)'s by 5.4% and the ZBL formula's by 9.7%. In its changes between pairs, of a mean 0.61 Å, r²SCAN is off by 21% (the mark was a third), with the right sign in 219 of the 222 over 0.1 Å.", "doubts": ["Some of these results are doubtful; see the notes after them."], "free_atoms_in_r²SCAN": {"Cl": {"spin": 1, "highest_filled_level_eV": -8.44}, "Y": {"spin": 1, "highest_filled_level_eV": -3.2}}, "energies_eV": [{"distance_Å": 0.2, "r²SCAN": 11981.9, "LDA": 11960.1, "PBE0": 11977.8, "ωB97M-V": 11983.5, "Hartree–Fock": 11996.7, "MP2": 11992.2, "CCSD(T)": 11993.4, "ZBL": 11829.1, "Kr–C": 11720.8, "Molière": 11385.6}, {"distance_Å": 0.25, "r²SCAN": 7330.5, "LDA": 7313.4, "PBE0": 7327.3, "ωB97M-V": 7331.9, "Hartree–Fock": 7340.9, "ZBL": 7294.2, "Kr–C": 7296.7, "Molière": 7243.4}, {"distance_Å": 0.3, "r²SCAN": 4794.2, "LDA": 4779.6, "PBE0": 4791.6, "ωB97M-V": 4795.5, "Hartree–Fock": 4803.0, "ZBL": 4760.7, "Kr–C": 4807.0, "Molière": 4921.4}, {"distance_Å": 0.35, "r²SCAN": 3326.6, "LDA": 3313.4, "PBE0": 3324.5, "ωB97M-V": 3328.0, "Hartree–Fock": 3335.8, "MP2": 3332.1, "CCSD(T)": 3332.9, "ZBL": 3240.9, "Kr–C": 3296.3, "Molière": 3500.3}, {"distance_Å": 0.4, "r²SCAN": 2399.1, "LDA": 2387.2, "PBE0": 2397.8, "ωB97M-V": 2401.0, "Hartree–Fock": 2411.0, "MP2": 2406.3, "CCSD(T)": 2407.6, "ZBL": 2280.2, "Kr–C": 2330.2, "Molière": 2572.1}, {"distance_Å": 0.45, "r²SCAN": 1717.9, "LDA": 1708.7, "PBE0": 1716.7, "ωB97M-V": 1719.1, "Hartree–Fock": 1726.0, "MP2": 1721.4, "CCSD(T)": 1722.7, "ZBL": 1647.5, "Kr–C": 1687.8, "Molière": 1935.3}, {"distance_Å": 0.5, "r²SCAN": 1249.2, "LDA": 1241.7, "PBE0": 1248.5, "ωB97M-V": 1250.4, "Hartree–Fock": 1256.1, "MP2": 1251.5, "CCSD(T)": 1252.8, "ZBL": 1216.5, "Kr–C": 1247.3, "Molière": 1482.0}, {"distance_Å": 0.6, "r²SCAN": 715.6, "LDA": 710.0, "PBE0": 715.4, "ωB97M-V": 716.9, "Hartree–Fock": 722.1, "MP2": 717.2, "CCSD(T)": 718.5, "ZBL": 698.3, "Kr–C": 715.1, "Molière": 902.1}, {"distance_Å": 0.7, "r²SCAN": 447.0, "LDA": 442.3, "PBE0": 447.0, "ωB97M-V": 448.3, "Hartree–Fock": 453.7, "MP2": 448.4, "CCSD(T)": 449.7, "ZBL": 422.3, "Kr–C": 431.5, "Molière": 568.0}, {"distance_Å": 0.8, "r²SCAN": 292.2, "LDA": 287.9, "PBE0": 292.0, "ωB97M-V": 293.2, "Hartree–Fock": 299.0, "MP2": 293.4, "CCSD(T)": 294.7, "ZBL": 265.4, "Kr–C": 270.6, "Molière": 366.0}, {"distance_Å": 0.9, "r²SCAN": 192.6, "LDA": 188.5, "PBE0": 192.3, "ωB97M-V": 193.3, "Hartree–Fock": 199.1, "MP2": 193.5, "CCSD(T)": 194.7, "ZBL": 171.9, "Kr–C": 174.9, "Molière": 239.8}, {"distance_Å": 1.0, "r²SCAN": 126.1, "LDA": 122.9, "PBE0": 126.1, "ωB97M-V": 127.3, "Hartree–Fock": 130.9, "MP2": 127.2, "CCSD(T)": 128.2, "ZBL": 114.0, "Kr–C": 115.6, "Molière": 159.1}, {"distance_Å": 1.1, "r²SCAN": 82.72, "LDA": 79.92, "PBE0": 82.8, "ωB97M-V": 83.69, "Hartree–Fock": 87.25, "MP2": 83.6, "CCSD(T)": 84.52, "ZBL": 77.22, "Kr–C": 77.77, "Molière": 106.7}, {"distance_Å": 1.2, "r²SCAN": 55.44, "LDA": 53.24, "PBE0": 55.61, "ωB97M-V": 56.5, "Hartree–Fock": 59.69, "MP2": 56.18, "CCSD(T)": 56.99, "ZBL": 53.24, "Kr–C": 53.06, "Molière": 72.11}, {"distance_Å": 1.3, "r²SCAN": 37.16, "LDA": 34.8, "PBE0": 37.02, "ωB97M-V": 37.55, "Hartree–Fock": 41.06, "MP2": 37.22, "CCSD(T)": 37.89, "ZBL": 37.3, "Kr–C": 36.59, "Molière": 49.09}, {"distance_Å": 1.4, "r²SCAN": 23.71, "LDA": 21.48, "PBE0": 23.43, "ωB97M-V": 23.9, "Hartree–Fock": 27.14, "MP2": 23.54, "CCSD(T)": 24.2, "ZBL": 26.52, "Kr–C": 25.46, "Molière": 33.62}, {"distance_Å": 1.5, "r²SCAN": 14.35, "LDA": 12.37, "PBE0": 14.1, "ωB97M-V": 14.5, "Hartree–Fock": 17.38, "MP2": 14.14, "CCSD(T)": 14.76, "ZBL": 19.12, "Kr–C": 17.84, "Molière": 23.14}, {"distance_Å": 1.6, "r²SCAN": 7.832, "LDA": 6.047, "PBE0": 7.597, "ωB97M-V": 7.912, "Hartree–Fock": 10.47, "MP2": 7.576, "CCSD(T)": 8.139, "ZBL": 13.95, "Kr–C": 12.57, "Molière": 16.0}, {"distance_Å": 1.8, "r²SCAN": 0.105, "LDA": -1.341, "PBE0": -0.084, "ωB97M-V": 0.063, "Hartree–Fock": 2.067, "MP2": -0.21, "CCSD(T)": 0.223, "ZBL": 7.687, "Kr–C": 6.332, "Molière": 7.736}, {"distance_Å": 2.0, "r²SCAN": -3.451, "LDA": -4.637, "PBE0": -3.599, "ωB97M-V": -3.586, "Hartree–Fock": -1.986, "MP2": -3.819, "CCSD(T)": -3.491, "ZBL": 4.403, "Kr–C": 3.236, "Molière": 3.787}, {"distance_Å": 2.2, "r²SCAN": -4.821, "LDA": -5.821, "PBE0": -4.941, "ωB97M-V": -5.022, "Hartree–Fock": -3.691, "MP2": -5.23, "CCSD(T)": -4.975, "ZBL": 2.603, "Kr–C": 1.672, "Molière": 1.873}], "closest_approach": {"about": "The turning point of a head-on collision with that energy in the centre-of-mass frame, by interpolating each method's energies.", "values": [{"energy_eV": 1, "distance_Å": {"r²SCAN": 1.767, "LDA": 1.718, "PBE0": 1.76, "ωB97M-V": 1.766, "Hartree–Fock": 1.84, "MP2": 1.757, "CCSD(T)": 1.772, "ZBL": 2.59, "Kr–C": 2.357, "Molière": 2.38}, "formulas'_errors_in_%_of_r²SCAN's_distance": {"ZBL": 46.6, "Kr–C": 33.4, "Molière": 34.7}, "of_the_methods_but_Hartree–Fock": {"spread_in_%_of_r²SCAN's_distance": 3.1, "against_ZBL": "all stop the atoms closer together"}}, {"energy_eV": 3, "distance_Å": {"r²SCAN": 1.706, "LDA": 1.665, "PBE0": 1.701, "ωB97M-V": 1.707, "Hartree–Fock": 1.769, "MP2": 1.699, "CCSD(T)": 1.712, "ZBL": 2.145, "Kr–C": 2.023, "Molière": 2.066}, "formulas'_errors_in_%_of_r²SCAN's_distance": {"ZBL": 25.7, "Kr–C": 18.6, "Molière": 21.1}, "of_the_methods_but_Hartree–Fock": {"spread_in_%_of_r²SCAN's_distance": 2.7, "against_ZBL": "all stop the atoms closer together"}}, {"energy_eV": 10, "distance_Å": {"r²SCAN": 1.563, "LDA": 1.533, "PBE0": 1.559, "ωB97M-V": 1.564, "Hartree–Fock": 1.608, "MP2": 1.559, "CCSD(T)": 1.568, "ZBL": 1.71, "Kr–C": 1.666, "Molière": 1.729}, "formulas'_errors_in_%_of_r²SCAN's_distance": {"ZBL": 9.4, "Kr–C": 6.6, "Molière": 10.6}, "of_the_methods_but_Hartree–Fock": {"spread_in_%_of_r²SCAN's_distance": 2.2, "against_ZBL": "all stop the atoms closer together"}}, {"energy_eV": 30, "distance_Å": {"r²SCAN": 1.349, "LDA": 1.332, "PBE0": 1.347, "ωB97M-V": 1.351, "Hartree–Fock": 1.376, "MP2": 1.348, "CCSD(T)": 1.353, "ZBL": 1.363, "Kr–C": 1.354, "Molière": 1.43}, "formulas'_errors_in_%_of_r²SCAN's_distance": {"ZBL": 1.1, "Kr–C": 0.4, "Molière": 6.0}, "of_the_methods_but_Hartree–Fock": {"spread_in_%_of_r²SCAN's_distance": 1.6, "against_ZBL": "all stop the atoms closer together"}}, {"energy_eV": 100, "distance_Å": {"r²SCAN": 1.055, "LDA": 1.048, "PBE0": 1.055, "ωB97M-V": 1.057, "Hartree–Fock": 1.066, "MP2": 1.057, "CCSD(T)": 1.059, "ZBL": 1.033, "Kr–C": 1.036, "Molière": 1.116}, "formulas'_errors_in_%_of_r²SCAN's_distance": {"ZBL": -2.0, "Kr–C": -1.8, "Molière": 5.9}, "of_the_methods_but_Hartree–Fock": {"spread_in_%_of_r²SCAN's_distance": 1.1, "against_ZBL": "all stop the atoms farther apart"}}, {"energy_eV": 300, "distance_Å": {"r²SCAN": 0.794, "LDA": 0.79, "PBE0": 0.794, "ωB97M-V": 0.795, "Hartree–Fock": 0.799, "MP2": 0.795, "CCSD(T)": 0.796, "ZBL": 0.773, "Kr–C": 0.777, "Molière": 0.847}, "formulas'_errors_in_%_of_r²SCAN's_distance": {"ZBL": -2.6, "Kr–C": -2.1, "Molière": 6.7}, "of_the_methods_but_Hartree–Fock": {"spread_in_%_of_r²SCAN's_distance": 0.7, "against_ZBL": "all stop the atoms farther apart"}}, {"energy_eV": 1000, "distance_Å": {"r²SCAN": 0.538, "LDA": 0.537, "PBE0": 0.538, "ωB97M-V": 0.538, "Hartree–Fock": 0.539, "MP2": 0.538, "CCSD(T)": 0.538, "ZBL": 0.534, "Kr–C": 0.538, "Molière": 0.579}, "formulas'_errors_in_%_of_r²SCAN's_distance": {"ZBL": -0.7, "Kr–C": 0.1, "Molière": 7.6}, "of_the_methods_but_Hartree–Fock": {"spread_in_%_of_r²SCAN's_distance": 0.3, "against_ZBL": "all stop the atoms farther apart"}}, {"energy_eV": 3000, "distance_Å": {"r²SCAN": 0.3655, "LDA": 0.3648, "PBE0": 0.3654, "ωB97M-V": 0.3655, "Hartree–Fock": 0.366, "MP2": 0.3659, "CCSD(T)": 0.3659, "ZBL": 0.3606, "Kr–C": 0.3632, "Molière": 0.3745}, "formulas'_errors_in_%_of_r²SCAN's_distance": {"ZBL": -1.3, "Kr–C": -0.6, "Molière": 2.5}, "of_the_methods_but_Hartree–Fock": {"spread_in_%_of_r²SCAN's_distance": 0.3, "against_ZBL": "all stop the atoms farther apart"}}]}, "momentum_transfer_cross_section": {"about": "The classical scattering integral of 1 − cos θ over the impact area, at that energy in the centre-of-mass frame, by our own quadrature. A calculated curve counts only where it's positive, so the pair's attraction is left out. The nuclear stopping is the energy that the moving atom loses to one at rest, integrated over the impact area, and so is that area times half its loss in a head-on collision. It's for the elements' mean masses, and leaves out electronic stopping.", "values": [{"energy_eV": 100, "area_Å²": {"r²SCAN": 4.16, "LDA": 4.1, "PBE0": 4.17, "ωB97M-V": 4.19, "Hartree–Fock": 4.28, "MP2": 4.18, "CCSD(T)": 4.2, "ZBL": 3.98, "Kr–C": 4.0, "Molière": 4.58}, "formulas'_errors_in_%_of_r²SCAN's_area": {"ZBL": -4.4, "Kr–C": -4.0, "Molière": 9.9}, "nuclear_stopping": {"Cl on Y": {"energy_in_the_laboratory_eV": 140, "eV_Å²": {"r²SCAN": 237.0, "ZBL": 227.0}}, "Y on Cl": {"energy_in_the_laboratory_eV": 351, "eV_Å²": {"r²SCAN": 595.0, "ZBL": 569.0}}}}, {"energy_eV": 300, "area_Å²": {"r²SCAN": 2.46, "LDA": 2.44, "PBE0": 2.46, "ωB97M-V": 2.47, "Hartree–Fock": 2.5, "MP2": 2.47, "CCSD(T)": 2.48, "ZBL": 2.3, "Kr–C": 2.33, "Molière": 2.75}, "formulas'_errors_in_%_of_r²SCAN's_area": {"ZBL": -6.6, "Kr–C": -5.5, "Molière": 11.5}, "nuclear_stopping": {"Cl on Y": {"energy_in_the_laboratory_eV": 420, "eV_Å²": {"r²SCAN": 421.0, "ZBL": 393.0}}, "Y on Cl": {"energy_in_the_laboratory_eV": 1052, "eV_Å²": {"r²SCAN": 1060.0, "ZBL": 987.0}}}}, {"energy_eV": 1000, "area_Å²": {"r²SCAN": 1.18, "LDA": 1.18, "PBE0": 1.18, "ωB97M-V": 1.19, "Hartree–Fock": 1.19, "MP2": 1.19, "CCSD(T)": 1.19, "ZBL": 1.15, "Kr–C": 1.17, "Molière": 1.37}, "formulas'_errors_in_%_of_r²SCAN's_area": {"ZBL": -3.0, "Kr–C": -1.5, "Molière": 16.0}, "nuclear_stopping": {"Cl on Y": {"energy_in_the_laboratory_eV": 1399, "eV_Å²": {"r²SCAN": 675.0, "ZBL": 655.0}}, "Y on Cl": {"energy_in_the_laboratory_eV": 3508, "eV_Å²": {"r²SCAN": 1690.0, "ZBL": 1640.0}}}}, {"energy_eV": 3000, "area_Å²": {"r²SCAN": 0.568, "LDA": 0.566, "PBE0": 0.567, "ωB97M-V": 0.568, "Hartree–Fock": 0.569, "MP2": 0.569, "CCSD(T)": 0.569, "ZBL": 0.551, "Kr–C": 0.56, "Molière": 0.623}, "formulas'_errors_in_%_of_r²SCAN's_area": {"ZBL": -3.0, "Kr–C": -1.3, "Molière": 9.8}, "nuclear_stopping": {"Cl on Y": {"energy_in_the_laboratory_eV": 4196, "eV_Å²": {"r²SCAN": 971.0, "ZBL": 942.0}}, "Y on Cl": {"energy_in_the_laboratory_eV": 10524, "eV_Å²": {"r²SCAN": 2430.0, "ZBL": 2360.0}}}}]}, "electronic_states": {"about": "In r²SCAN. The screening is the energy as a share of the bare nuclei's repulsion. The spin is the excess of electrons with one spin over those with the other, or 2S. Where S² is well over S(S + 1), the determinant mixes several spin states, and its spin needn't be the true ground state's. Other methods' spins are given where their lowest configuration's differs. A dipole is positive if the second atom's end is. The next configuration's energy is over the lowest's, and is given only where one that was run lies within 1 eV. It has to differ in its numbers of σ, π, δ or φ electrons, or of doubly filled orbitals.", "values": [{"distance_Å": 0.2, "screening": 0.251, "electrons": "24 σ, 24 π, 8 δ", "spin": 0, "S²": 0.0, "highest_filled_level_eV": -3.76, "dipole_D": 1.3, "next_configuration_eV": 0.72, "starts_tried": 7}, {"distance_Å": 0.25, "screening": 0.192, "electrons": "24 σ, 24 π, 8 δ", "spin": 0, "S²": 0.0, "highest_filled_level_eV": -3.76, "dipole_D": 0.41, "spin_in_other_methods": {"Hartree–Fock": 2}, "next_configuration_eV": 0.47, "starts_tried": 8}, {"distance_Å": 0.3, "screening": 0.151, "electrons": "24 σ, 24 π, 8 δ", "spin": 0, "S²": 0.0, "highest_filled_level_eV": -3.6, "dipole_D": -0.81, "spin_in_other_methods": {"Hartree–Fock": 2}, "next_configuration_eV": 0.29, "starts_tried": 11}, {"distance_Å": 0.35, "screening": 0.122, "electrons": "24 σ, 24 π, 8 δ", "spin": 0, "S²": 0.0, "highest_filled_level_eV": -3.42, "dipole_D": -1.9, "spin_in_other_methods": {"Hartree–Fock": 2}, "next_configuration_eV": 0.24, "starts_tried": 11}, {"distance_Å": 0.4, "screening": 0.101, "electrons": "24 σ, 24 π, 8 δ", "spin": 2, "S²": 2.0, "highest_filled_level_eV": -3.0, "dipole_D": -1.02, "next_configuration_eV": 0.97, "starts_tried": 9}, {"distance_Å": 0.45, "screening": 0.081, "electrons": "24 σ, 24 π, 8 δ", "spin": 0, "S²": 0.0, "highest_filled_level_eV": -5.67, "dipole_D": 1.39, "starts_tried": 7}, {"distance_Å": 0.5, "screening": 0.0654, "electrons": "24 σ, 24 π, 8 δ", "spin": 0, "S²": 0.0, "highest_filled_level_eV": -5.16, "dipole_D": 1.93, "starts_tried": 7}, {"distance_Å": 0.6, "screening": 0.045, "electrons": "24 σ, 24 π, 8 δ", "spin": 0, "S²": 0.0, "highest_filled_level_eV": -5.18, "dipole_D": 2.6, "starts_tried": 5}, {"distance_Å": 0.7, "screening": 0.0328, "electrons": "24 σ, 24 π, 8 δ", "spin": 0, "S²": 0.0, "highest_filled_level_eV": -5.42, "dipole_D": 2.25, "starts_tried": 6}, {"distance_Å": 0.8, "screening": 0.0245, "electrons": "24 σ, 24 π, 8 δ", "spin": 0, "S²": 0.0, "highest_filled_level_eV": -3.69, "dipole_D": 1.61, "starts_tried": 13}, {"distance_Å": 0.9, "screening": 0.0182, "electrons": "24 σ, 24 π, 8 δ", "spin": 0, "S²": 0.0, "highest_filled_level_eV": -2.58, "dipole_D": 1.26, "spin_in_other_methods": {"Hartree–Fock": 2}, "next_configuration_eV": 0.64, "starts_tried": 15}, {"distance_Å": 1.0, "screening": 0.0132, "electrons": "25 σ, 25 π, 6 δ", "spin": 4, "S²": 6.0, "highest_filled_level_eV": -3.12, "dipole_D": 1.18, "spin_in_other_methods": {"LDA": 2, "PBE0": 2, "MP2": 2, "CCSD(T)": 2}, "next_configuration_eV": 0.0, "starts_tried": 22}, {"distance_Å": 1.1, "screening": 0.00953, "electrons": "26 σ, 24 π, 6 δ", "spin": 0, "S²": 1.01, "highest_filled_level_eV": -3.36, "dipole_D": 0.88, "spin_in_other_methods": {"LDA": 2, "PBE0": 2, "ωB97M-V": 2, "Hartree–Fock": 4, "CCSD(T)": 2}, "next_configuration_eV": 0.14, "starts_tried": 29}, {"distance_Å": 1.2, "screening": 0.00697, "electrons": "26 σ, 24 π, 6 δ", "spin": 4, "S²": 6.0, "highest_filled_level_eV": -3.05, "dipole_D": -1.53, "spin_in_other_methods": {"LDA": 2, "ωB97M-V": 2, "MP2": 2, "CCSD(T)": 2}, "next_configuration_eV": 0.16, "starts_tried": 23}, {"distance_Å": 1.3, "screening": 0.00506, "electrons": "27 σ, 24 π, 5 δ", "spin": 2, "S²": 2.0, "highest_filled_level_eV": -2.87, "dipole_D": -0.25, "spin_in_other_methods": {"LDA": 0, "PBE0": 0, "ωB97M-V": 0, "Hartree–Fock": 0, "MP2": 0, "CCSD(T)": 0}, "next_configuration_eV": 0.17, "starts_tried": 19}, {"distance_Å": 1.4, "screening": 0.00348, "electrons": "28 σ, 24 π, 4 δ", "spin": 0, "S²": 0.0, "highest_filled_level_eV": -3.57, "dipole_D": -0.23, "next_configuration_eV": 0.35, "starts_tried": 13}, {"distance_Å": 1.5, "screening": 0.00226, "electrons": "28 σ, 24 π, 4 δ", "spin": 0, "S²": 0.0, "highest_filled_level_eV": -3.56, "dipole_D": 0.33, "next_configuration_eV": 0.52, "starts_tried": 12}, {"distance_Å": 1.6, "screening": 0.00131, "electrons": "28 σ, 24 π, 4 δ", "spin": 0, "S²": 0.0, "highest_filled_level_eV": -3.57, "dipole_D": 0.58, "next_configuration_eV": 0.57, "starts_tried": 12}, {"distance_Å": 1.8, "screening": 1.99e-05, "electrons": "28 σ, 24 π, 4 δ", "spin": 0, "S²": 0.0, "highest_filled_level_eV": -3.68, "dipole_D": 0.73, "next_configuration_eV": 0.51, "starts_tried": 12}, {"distance_Å": 2.0, "screening": -0.000723, "electrons": "28 σ, 24 π, 4 δ", "spin": 0, "S²": 0.0, "highest_filled_level_eV": -3.86, "dipole_D": 1.02, "next_configuration_eV": 0.36, "starts_tried": 12}, {"distance_Å": 2.2, "screening": -0.00111, "electrons": "28 σ, 24 π, 4 δ", "spin": 0, "S²": 0.0, "highest_filled_level_eV": -4.06, "dipole_D": 1.63, "next_configuration_eV": 0.2, "starts_tried": 14}]}, "convergence_with_the_basis": [{"distance_Å": 0.35, "r²SCAN_eV": {"double_zeta": 3350.8, "triple_zeta": 3326.6, "quadruple_zeta": 3323.7}, "triple_over_quadruple_in_%": 0.1}, {"distance_Å": 0.8, "r²SCAN_eV": {"double_zeta": 294.4, "triple_zeta": 292.2, "quadruple_zeta": 291.5}, "triple_over_quadruple_in_%": 0.2}, {"distance_Å": 1.4, "r²SCAN_eV": {"double_zeta": 23.95, "triple_zeta": 23.71, "quadruple_zeta": 23.65}, "triple_over_quadruple_in_%": 0.2}, {"distance_Å": 1.6, "r²SCAN_eV": {"double_zeta": 7.932, "triple_zeta": 7.832, "quadruple_zeta": 7.79}, "triple_over_quadruple_in_%": 0.5}], "against_VASP": {"about": "How close VASP's PAW files can come. These are other runs than those above: r²SCAN without spin and with Fermi smearing of 0.3 eV, for the pair and its atoms, so that both codes treat spin and occupations alike. The values are free energies. VASP had its PBE-made files, a cubic box of 11 Å and the stated cutoff. Its error is against PySCF with all electrons, and includes those of its frozen cores, its overlapping spheres, its cutoff and its box, and that of PySCF's basis. The box's reached 3.5% in tests with Cs, at 3 eV. VASP's error is given as a percentage only where the all-electron repulsion is over 3 eV. A null is a run that didn't converge or finish, as VASP's may not where its spheres overlap far.", "values": [{"distance_Å": 0.9, "all_electrons_eV": 192.6, "VASP_eV": {"Cl and Y_sv at 400 eV": 136.3, "Cl_h and Y_sv_GW at 900 eV": 191.4}, "error_in_%": {"Cl and Y_sv at 400 eV": -29.3, "Cl_h and Y_sv_GW at 900 eV": -0.6}}, {"distance_Å": 1.0, "all_electrons_eV": 126.4, "VASP_eV": {"Cl and Y_sv at 400 eV": 92.72, "Cl_h and Y_sv_GW at 900 eV": 125.9}, "error_in_%": {"Cl and Y_sv at 400 eV": -26.6, "Cl_h and Y_sv_GW at 900 eV": -0.4}}, {"distance_Å": 1.1, "all_electrons_eV": 83.1, "VASP_eV": {"Cl and Y_sv at 400 eV": 65.26, "Cl_h and Y_sv_GW at 900 eV": 82.32}, "error_in_%": {"Cl and Y_sv at 400 eV": -21.5, "Cl_h and Y_sv_GW at 900 eV": -0.9}}, {"distance_Å": 1.2, "all_electrons_eV": 55.66, "VASP_eV": {"Cl and Y_sv at 400 eV": 46.03, "Cl_h and Y_sv_GW at 900 eV": 54.98}, "error_in_%": {"Cl and Y_sv at 400 eV": -17.3, "Cl_h and Y_sv_GW at 900 eV": -1.2}}, {"distance_Å": 1.3, "all_electrons_eV": 37.11, "VASP_eV": {"Cl and Y_sv at 400 eV": 32.02, "Cl_h and Y_sv_GW at 900 eV": 36.76}, "error_in_%": {"Cl and Y_sv at 400 eV": -13.7, "Cl_h and Y_sv_GW at 900 eV": -0.9}}, {"distance_Å": 1.4, "all_electrons_eV": 23.81, "VASP_eV": {"Cl and Y_sv at 400 eV": 21.52, "Cl_h and Y_sv_GW at 900 eV": 23.59}, "error_in_%": {"Cl and Y_sv at 400 eV": -9.6, "Cl_h and Y_sv_GW at 900 eV": -0.9}}, {"distance_Å": 1.5, "all_electrons_eV": 14.5, "VASP_eV": {"Cl and Y_sv at 400 eV": 13.6, "Cl_h and Y_sv_GW at 900 eV": 14.33}, "error_in_%": {"Cl and Y_sv at 400 eV": -6.2, "Cl_h and Y_sv_GW at 900 eV": -1.1}}, {"distance_Å": 1.6, "all_electrons_eV": 7.984, "VASP_eV": {"Cl and Y_sv at 400 eV": 7.639, "Cl_h and Y_sv_GW at 900 eV": 7.849}, "error_in_%": {"Cl and Y_sv at 400 eV": -4.3, "Cl_h and Y_sv_GW at 900 eV": -1.7}}, {"distance_Å": 1.8, "all_electrons_eV": 0.248, "VASP_eV": {"Cl and Y_sv at 400 eV": 0.164, "Cl_h and Y_sv_GW at 900 eV": 0.17}}, {"distance_Å": 2.0, "all_electrons_eV": -3.337, "VASP_eV": {"Cl and Y_sv at 400 eV": -3.377, "Cl_h and Y_sv_GW at 900 eV": -3.375}}, {"distance_Å": 2.2, "all_electrons_eV": -4.744, "VASP_eV": {"Cl and Y_sv at 400 eV": -4.769, "Cl_h and Y_sv_GW at 900 eV": -4.762}}]}, "notes_on_the_results": {"doubts": ["At 1.1 Å a coupled-cluster amplitude is over 0.25, so one determinant describes the pair poorly, and MP2 and CCSD(T) are less sure there."]}, "run_times": ["a free atom's levels in PySCF, in r²SCAN and then Hartree–Fock, to choose its frozen core, 2 runs (1 atoms): 2 to 4 s each on 16 vCPUs (AMD EPYC).", "all-electron runs of a free atom in PySCF: a search of its configurations in r²SCAN, and then LDA, PBE0, ωB97M-V, Hartree–Fock, MP2 and CCSD(T), 2 runs (1 atoms): 6 to 101 s each on 16 vCPUs (AMD EPYC).", "all-electron runs of the pair at each distance in PySCF: a search of its configurations in r²SCAN, and then LDA, PBE0, ωB97M-V, Hartree–Fock, MP2 and CCSD(T) (2 atoms): 1,747 s on 32 vCPUs (AMD EPYC).", "a search of the pair's configurations, in all-electron Hartree–Fock in PySCF (2 atoms): 757 s on 16 vCPUs (AMD EPYC).", "all-electron runs of a free atom in PySCF, from each high-spin filling of its s and d orbitals: r²SCAN, LDA, PBE0, ωB97M-V, Hartree–Fock, MP2 and CCSD(T) (1 atoms): 120 s on 16 vCPUs (AMD EPYC).", "all-electron r²SCAN single points without spin in PySCF, of the pair and its atoms (2 atoms): 82 s on 16 vCPUs (AMD EPYC)."]}